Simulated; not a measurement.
{"formula": "Eu2TiO5", "space_group": "Pnma", "property": "orbital make-up of the electronic states", "method": {"name": "r²SCAN, with Löwdin's projections of the states", "program": "our DFT code", "known_error": "In our tests on 61 crystals, our DFT code and VASP agreed within 0.05 eV on a centre and 1 point on a share nine times in ten, but another choice of orbitals often changes a share by 10 to 60% of itself, and typically moves a centre by 0.1 eV, or by 0.3 for an early metal's d and 0.7 for a metal's p."}, "notes": ["Our DFT code projects the states on free atoms' orbitals, made orthogonal by Löwdin's method, and our own script averages over energy, so counts and shares are approximate.", "A shell's centre is the mean energy of the middle 80% of its filled states, over all its element's atoms, and its marks are the means around their 10% and 90% points. Its count includes its share of the bonds, so a formally empty shell has one too.", "What a shell has below the lowest energy that is counted, as in the 2s bands of N, O and F, is left out, so its count can be short.", "Energies are from the valence-band top, and states are counted down to −12 eV. A shell may have gaps between its marks, so its centre is a mean and needn't be a level. Weight in a distant band can pull a mark far out, and the centre too.", "The shares of the highest filled and the lowest empty state are means over any states that are degenerate with them. Those within 0.3 eV can differ, since a flatter band nearby can outweigh that state.", "The rest of the states lies in shells that aren't named, such as most elements' outer s, or in no orbital, as between the atoms. Most metals' empty p shells aren't projected on, so their neighbours' counts and shares take in part of that weight.", "The d shell of Eu is wide enough to take in part of the neighbours' states, so its weight in the filled states can be too high.", "These states are calculated without spin–orbit coupling, which would split Eu 4f.", "The remaining notes are on the crystal's structure and ground state.", "r²SCAN puts Eu's filled 4f levels too high, which narrows the gap of a compound of divalent Eu or closes it, and its volume can be 5% too small. It also binds trivalent Eu too weakly, by about 0.6 eV for each Eu atom beyond its usual error, in our test against measurement.", "Beside the open 4f shell of trivalent Ce, Eu or Yb, the gap in r²SCAN usually opens at the 4f levels, and was 4 to 8 times too narrow in our tests on five oxides.", "r²SCAN can choose the wrong magnetic order, or give one to a crystal that really has none."], "caution": "The crystal's structure or ground state is in some doubt; see the notes after the results.", "values": {"filled_shells": {"Eu 5d": {"electrons_per_atom": 1.1, "centre_eV": -3.15, "lower_mark_eV": -4.3, "upper_mark_eV": -1.6}, "Eu 4f": {"electrons_per_atom": 6.2, "centre_eV": -1.08, "lower_mark_eV": -2.0, "upper_mark_eV": -0.4}, "Ti 3d": {"electrons_per_atom": 2.0, "centre_eV": -3.7, "lower_mark_eV": -4.5, "upper_mark_eV": -2.3}, "O 2p": {"electrons_per_atom": 4.8, "centre_eV": -2.68, "lower_mark_eV": -4.2, "upper_mark_eV": -1.2}}, "shares_within_0.3_eV_of_the_valence_band_top_percent": {"Eu 4f": 64, "O 2p": 31, "Eu 5d": 2, "Ti 3d": 1, "the rest": 2}, "shares_within_0.3_eV_of_the_conduction_band_bottom_percent": {"Eu 4f": 85, "O 2p": 12, "Ti 3d": 1, "Eu 5d": 1, "the rest": 2}, "shares_of_the_highest_filled_state_percent": {"Eu 4f": 57, "O 2p": 38, "Eu 5d": 1, "Ti 3d": 1, "the rest": 2}, "shares_of_the_lowest_empty_state_percent": {"Eu 4f": 90, "O 2p": 5, "Ti 3d": 1, "the rest": 3}, "other_spins_edge_below_the_valence_band_top_eV": 0.89, "other_spins_edge_above_the_conduction_band_bottom_eV": 2.73, "top_and_bottom_have_opposite_spins": false}, "structure": {"cell": {"a": 10.603, "b": 3.778, "c": 11.25}, "sites": [["Eu", "4c", 0.1066, 0.25, 0.2197], ["Eu", "4c", 0.1355, 0.25, 0.5604], ["Ti", "4c", 0.1833, 0.25, 0.8777], ["O", "4c", 0.021, 0.25, 0.8394], ["O", "4c", 0.2267, 0.25, 0.0414], ["O", "4c", 0.2681, 0.25, 0.7295], ["O", "4c", 0.2639, 0.25, 0.3813], ["O", "4c", 0.4932, 0.25, 0.1033]], "relaxed_in": "r²SCAN", "starting_structure": "a measured one from the Crystallography Open Database"}, "ground_state": {"method": "r²SCAN", "program": "our DFT code", "energy_above_hull_meV_per_atom": 0, "magnetic_order": "ferromagnetic"}, "notes_on_the_results": {"notes": ["The remaining notes are on the crystal's structure and ground state.", "Its Eu has a moment of about 6 μB, which marks it as trivalent, or nearly so. The real trivalent ion has no moment in its ground state, since its orbital moment, which is left out here, cancels its spin. r²SCAN also puts its one empty majority-spin 4f level at or just above the Fermi level, which closes any real gap or makes it far too narrow."]}, "run_times": {"this_property": ["Our DFT code, r²SCAN single point with density of states (32 atoms, 72 k-points, 450-point k-mesh for the density of states, spin-polarised): 3.8 min on 16 vCPUs (AMD EPYC)."]}}